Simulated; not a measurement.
{"formula": "Li3CeTe3", "space_group": "R-3", "property": "refractive index and optical absorption", "method": {"name": "r²SCAN+rVV10 by independent particles, moved to HSE06's gap, without excitons, local fields, phonons or spin–orbit coupling", "program": "dft", "known_error": "We have no test on magnets, and in our tests on 54 other crystals with direct gaps over 1.2 eV, it missed the refractive index measured below the gap by 3% on average."}, "notes": ["Spin–orbit coupling, which is left out, splits a partly filled f shell, and may change the gap and this spectrum markedly.", "The onsets share the error of HSE06's gap. We have no test on such magnets, and in our tests on 44 magnetic insulators of 3d metals HSE06 missed the measured gap by 0.7 eV on average.", "Coordinates of k are in the reciprocal axes of the conventional cell.", "The remaining notes are on the crystal's structure and ground state.", "r²SCAN leaves the 4f electron of trivalent Ce at the Fermi level, which can make an insulator a metal. A partly filled 4f shell has several states in r²SCAN, and a calculation can end in one that is up to 0.1 eV per atom above the lowest.", "r²SCAN+rVV10 can choose the wrong magnetic order, or give one to a crystal that really has none."], "caution": "Some of these results are doubtful; see the notes after them.", "values": {"refractive_index_at_long_wavelengths": 2.21, "electronic_permittivity": 4.87, "refractive_index_at_589_nm": 2.3, "refractive_index_at_589_nm_by_polarisation": {"across c": 2.3, "along c": 2.31}, "birefringence_at_long_wavelengths": 0.014, "birefringence_at_589_nm": 0.015, "abbe_number": 18, "onset_of_direct_absorption_at_1_per_μm_eV": 3.64, "onset_above_band_gap_eV": 1.03, "onset_of_direct_absorption_at_10_per_μm_eV": 4.16, "direct_absorption_at_589_nm_per_μm": 0, "efficiency_of_an_ideal_solar_cell_0.5_μm_thick_by_direct_absorption_percent": 0.7}, "structure": {"cell": {"a": 7.962, "c": 22.184}, "sites": [["Li", "18f", 0.0055, 0.3181, 0.1227], ["Ce", "6c", 0, 0, 0.334], ["Te", "18f", 0.0028, 0.3509, 0.9164]], "relaxed_in": "r²SCAN+rVV10", "starting_structure": "a calculated one from the Alexandria database"}, "ground_state": {"method": "r²SCAN+rVV10", "program": "dft", "energy_above_hull_meV_per_atom": 26, "magnetic_order": "antiferromagnetic"}, "notes_on_the_results": {"notes": ["Every transition is moved up by 1.94 eV, which makes the least direct gap 3.03 eV, as in HSE06. The band gap in HSE06 is 2.62 eV, and without phonons nothing is absorbed between the two.", "The transition across r²SCAN+rVV10's least direct gap, at the zone-boundary point k = (0, 0.5, 1), is forbidden or nearly so: its Kane energy 2|p|²/m is under 0.01 eV. The first transition at that point whose mean Kane energy is 1 eV or more lies 2.28 eV higher.", "Direct absorption that is under 1 per μm, but can still matter in a thick piece, begins at the least direct gap of 3.03 eV.", "Some polarisation reaches 1 per μm at 3.62 eV, and at 3.97 eV all of them do, a spread of 0.35 eV. By axis, it is first reached at 3.62 eV across c and 3.97 eV along c. In between, the strongest absorption falls back to 0.55 per μm, at 3.93 eV.", "Up to 10 eV, the mean ε₂, smoothed by 0.1 eV, has peaks of 8.3 at 5.3 eV and 8.6 at 7.9 eV.", "Sunlight (AM1.5G) offers 4.9 mA/cm² above the band gap of 2.62 eV, of which a film 500 nm thick on a mirror, with no reflection at its front, absorbs 0.3 by direct transitions. With only the radiative loss of a perfect absorber with that gap, a film's efficiency would be 0.7%. With so indirect a gap a real film also absorbs with a phonon's help, as silicon does, and could be far more efficient. That is as uncertain as the absorption near the edge.", "The shift exceeds the gap that it corrects, so the strength of the absorption near the edge is uncertain. Where that absorption is strong, the index is uncertain too, even at long wavelengths. In a magnet one shift for all transitions is crude, and those within an ion's own shell, which colour many such crystals, are missing. If p, d or f levels of Te form a band edge, spin–orbit coupling mixes them, which can brighten a weak or forbidden transition, though not one that parity forbids, and can shrink the spread between polarisations. r²SCAN+rVV10 misplaces the f levels of Ce, so the transitions from or to them are unreliable.", "The remaining notes are on the crystal's structure and ground state.", "Beside the open 4f shell of trivalent Ce, the gap in r²SCAN+rVV10 usually opens at the 4f levels, and one of this size was typically a third of HSE06's in our tests."]}, "run_times": {"this_property": ["HSE06 single point with band energies (14 atoms, 25 k-points, bands at 3 k-points, spin-polarised): 6.2 min on 16 vCPUs (Intel Xeon).", "r²SCAN+rVV10 single point with independent-particle optics, 2 runs (14 atoms, 100 k-points, spin-polarised): 98 s (1 k-point for the optics, 47 empty bands) and 6.5 min (96 empty bands, k·p interpolation between the k-points) on 16 vCPUs (Intel Xeon).", "Together these used 3.8 vCPU-hours."]}}